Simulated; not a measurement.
{"formula": "Ni6Rh5Cu", "space_group": "Cmmm", "property": "magnetocrystalline anisotropy and orbital moments", "method": {"name": "r²SCAN with spin–orbit coupling, in the projected form, by second variation, summed by tetrahedra, without the spins' canting", "program": "dft", "known_error": "On 20 ferromagnetic metals in our tests, given their measured structures and orders, it had the measured easy direction for 16 and the anisotropy constant within a factor of two for 10, but another order can reverse its sign. r²SCAN has no unique form for spins that can tilt. On 60 random magnets with small cells, in the DFT code but with smearing, older PAW data and coarser k-meshes, the spin–orbit part in its multicollinear form, which we trust less, differed from the projected form's by a median of 21%, and had the other sign for 6."}, "notes": ["The anisotropy field is 2K/M, the magnetic hardness is √(K/μ₀M²), and the bound on the energy product is for a coercivity as large as that field.", "The anisotropy is for 0 K, and includes the dipolar energy. We haven't tested the orbital moments against measurements.", "An element's sites are numbered as they come in the structure.", "The remaining notes are on the crystal's structure and ground state.", "r²SCAN can give a metal moments that are too large, or that the real one lacks, and can choose the wrong order."], "caution": "The crystal's structure or ground state is in some doubt; see the notes after the results.", "values": {"anisotropy_constant_MJ_per_m3": 1.92, "anisotropy_energy_meV_per_magnetic_atom": 0.16, "easy_axis": "c", "hard_axis": "b", "direction_is_clear_of_the_k_point_error": true, "anisotropy_field_T": 6.0, "magnetic_hardness_parameter": 1.94, "bound_on_the_energy_product_kJ_per_m3": 127, "spin_magnetisation_T": 0.8, "orbital_moments_μB": {"spins along c": {"Ni1": 0.065, "Ni2": 0.065, "Rh1": 0.072, "Rh2": 0.066, "Rh3": 0.077, "Cu": 0.002}, "spins along a": {"Ni1": 0.051, "Ni2": 0.06, "Rh1": 0.08, "Rh2": 0.068, "Rh3": 0.073, "Cu": 0.006}}}, "structure": {"cell": {"a": 3.678, "b": 11.042, "c": 7.222}, "sites": [["Ni", "4k", 0, 0, 0.2521], ["Ni", "8n", 0, 0.3344, 0.2513], ["Rh", "2b", 0.5, 0, 0], ["Rh", "4i", 0, 0.1673, 0], ["Rh", "4j", 0, 0.1655, 0.5], ["Cu", "2c", 0.5, 0, 0.5]], "relaxed_in": "r²SCAN", "starting_structure": "a calculated one from the Alexandria database"}, "ground_state": {"method": "r²SCAN", "program": "dft", "energy_above_hull_meV_per_atom": 33, "magnetic_order": "ferromagnetic"}, "notes_on_the_results": {"notes": ["Spin–orbit coupling is added to the collinear state by second variation. In r²SCAN the spin moments within atomic spheres are Ni1 0.98, Ni2 0.98, Rh1 0.99, Rh2 0.90, Rh3 0.94, Cu 0.09 μB. The magnetic atoms are taken to be those of Ni1, Ni2, Rh1, Rh2 and Rh3.", "The easiest direction is c. Spins along a cost 0.160 meV per magnetic atom more, and along b, the hardest, 0.191. The barrier between the first two is K = 1.92 MJ/m³, to within about 0.08 from the k-points and how they are summed.", "In meV per magnetic atom, the energy along a less that along c is made of +0.155 from spin–orbit coupling in second variation with smearing, +0.005 from removing the smearing and +0.000 from the dipolar fields between the atoms (without a sample's shape). Half the change in each element's spin–orbit energy is Ni −0.148, Rh +0.301, Cu −0.003. That splits what two elements cause together equally between them, and would add up to the first part if second order were exact.", "Orbital moments are means over a site's atoms, projected on orthogonalised (Löwdin) atomic orbitals, in second variation, and positive where parallel to the atom's spin.", "The dipolar part is summed over the spin density of the run without spin–orbit coupling. It leaves out each atom's field on itself, taking an atom to be all the points that lie nearest to it.", "In its projected form, r²SCAN sees the spin density only along the direction that is being tested, so a tilt of the spins away from that direction has no exchange field. Symmetry lets the spins cant when they lie along some of these directions. The projected form leaves out the energy of that canting, which can exceed the whole anisotropy, and reverse its sign.", "The finest k-mesh has 2,400 points. The directions' energies are summed on it by tetrahedra, which have no smearing but converge more slowly with the k-mesh. The density, the spin and orbital moments and the elements' shares have a Gaussian smearing of 0.1 eV. The PAW data and the cutoff, of 528 eV, are the defaults of the DFT code.", "The remaining notes are on the crystal's structure and ground state.", "The ground state leaves out spin–orbit coupling, which is strong on Rh, and can change or remove the moments, and with them the order and any gap."]}, "run_times": {"this_property": ["r²SCAN single point (12 atoms, 300 k-points, spin-polarised): 50 s on 8 vCPUs (Intel Xeon).", "NumPy and SciPy, dipolar sum over the spin density: 11 s on 8 vCPUs (Intel Xeon).", "r²SCAN single point with force-theorem magnetic anisotropy, continued from the converged state (12 atoms, 300 k-points, 2,400-point k-mesh for the non-self-consistent bands, spin-polarised): 11 min on 8 vCPUs (Intel Xeon).", "Together these used 94 vCPU-minutes."]}}